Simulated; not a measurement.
{"formula": "SrCa5O6", "space_group": "C2/m", "property": "point defect", "of": {"defect": "Fe on Ca's site", "site": ["Ca", "4h", 0, 0.1683, 0.5]}, "method": {"name": "r²SCAN supercell at one k-point, searched from several starting structures in PBEsol, relaxed in VASP, given its energies by single points in our DFT code, corrected for its size, and set against HSE06's band edges", "program": "VASP 6.6.1 for the supercells' structures, with our DFT code for their energies, our DFT code for the band edges and the permittivity, and pydefect 0.10.1 for the correction", "known_error": "Twenty-nine levels of Ti to Cu, nearly all in tetrahedral semiconductors, were 0.2 eV from measured ones on average, but both in gaps of over 3.5 eV were 0.8 too high; formation energies were 0.5 eV off for Schottky and Frenkel pairs, nearly all in halides, and a like calculation of neutral oxygen vacancies was 0.8 eV off. All those tests but the oxygen vacancies' had VASP's energies for the supercells, and not our DFT code's. The cells weren't relaxed again in our DFT code, which would usually change the energies only slightly. A capture's relaxation and emission peak are more sensitive to that."}, "notes": ["The remaining notes are on the crystal's structure and ground state.", "The gap in r²SCAN is typically 20 to 30% too narrow, by our tests."], "caution": "Some of these results are doubtful; see the notes after them.", "structure": {"cell": {"a": 5.954, "b": 10.314, "c": 5.949, "beta": 109.48}, "sites": [["Sr", "2a", 0, 0, 0], ["Ca", "2d", 0, 0.5, 0.5], ["Ca", "4g", 0, 0.3334, 0], ["Ca", "4h", 0, 0.1683, 0.5], ["O", "4i", 0.2582, 0, 0.7435], ["O", "8j", 0.2433, 0.3281, 0.7462]], "relaxed_in": "r²SCAN", "starting_structure": "a calculated one from the Alexandria database"}, "values": {"host_band_gap_eV": 5.19, "stable_charges": [3, 2, 1, 0, -1], "transition_levels": [{"charges": "+3/+2", "above_valence_band_eV": 0.25, "below_conduction_band_eV": 4.95}, {"charges": "+2/+1", "above_valence_band_eV": 1.04, "below_conduction_band_eV": 4.15}, {"charges": "+1/0", "above_valence_band_eV": 2.78, "below_conduction_band_eV": 2.41}, {"charges": "0/-1", "above_valence_band_eV": 4.41, "below_conduction_band_eV": 0.78}], "formation_energy_with_fermi_level_at_valence_band_top_eV": {"+3": -2.71, "+2": -2.46, "+1": -1.42, "0": 1.37, "-1": 5.78}, "formation_energy_with_fermi_level_in_mid_gap_eV": 1.18, "growth_for_these_energies": {"favours_the_defect": "most", "chemical_potentials_from_elements_at_0_K_eV": {"Fe": 0.0, "Ca": -3.15}, "in_equilibrium_with": ["the phases into which the crystal would decompose, in its place", "elemental Fe", "solid CaO from the Materials Project", "solid SrO from the Materials Project", "solid Sr₃Fe₂O₆ from the Materials Project"]}, "unpaired_electrons": {"+3": 3, "+2": 4, "+1": 5, "0": 4, "-1": 3}, "capture_of_a_carrier": {"charge_before": 0, "captures": "hole", "zero_phonon_line_eV": 2.78, "relaxation_energy_eV": 1.1, "mean_phonon_energy_meV": 47, "huang_rhys_factor": 23.4, "classical_barrier_to_nonradiative_capture_eV": 0.64, "emission_peak_if_radiative_eV": 1.68, "emission_width_at_300_K_eV": 0.63}}, "ground_state": {"method": "r²SCAN", "program": "our DFT code", "energy_above_hull_meV_per_atom": 19, "magnetic_order": "none"}, "notes_on_the_results": {"notes": ["Charges from +4 to −2 were calculated, in a supercell of 60 atoms whose images lie 9.7 Å apart. There, at one mean-value k-point, away from Γ, VASP relaxed 42 defect structures with PBEsol, and then, with r²SCAN, the best at each charge that the defect held. A relaxation stops, often at its first step in the second functional, once it is predicted to gain under 4 meV more in the first or 8 meV in the second, and that gain is counted. One that runs out of steps may have up to 50 meV left. The size correction (after Kumagai and Oba) uses a static permittivity of 15.3 to 15.6 by axis. Of three sites it is on the one that is lowest at a charge of 0, by 0.02 and 0.04 eV in PBEsol. Its other charges were started only there, and on another site its levels may differ.", "Aligned by the mean electrostatic potential, HSE06's valence-band top lies 0.73 eV below r²SCAN's, and its conduction-band bottom 0.38 eV above r²SCAN's, whose gap is 4.09 eV with the supercell's settings. Unless it is said below, a deep level stays put while those edges move, so its depth changes by that edge's shift.", "The formation energies and levels are from single points in our DFT code with r²SCAN, at the same k-point, on the structures that VASP relaxed: the perfect cell's and the defect's at charges of +4, +3, +2, +1, 0, −1 and −2. The elements' energies are our DFT code's too, as the chemical potentials are. The structures, the spins, the orbitals that decide which states count and the relaxation that follows a capture are VASP's. So are r²SCAN's own gap and band edges above, and the energy by which the perfect crystal traps a carrier, which therefore compares only roughly with the energies here.", "At a charge of 0, with four unpaired electrons and 92% of the atoms' spin on one Fe, it has 5 O at 2.05 to 2.56 Å, where Ca had 6 O at 2.35 to 2.45 Å (of which 1 O is now 2.70 Å away). At a charge of −1, with three unpaired electrons and 93% of the atoms' spin on one Fe, it has 5 O at 2.20 to 2.58 Å, where Ca had 6 O at 2.35 to 2.45 Å (of which 1 O is now 2.71 Å away). At a charge of +1, with five unpaired electrons and 84% of the atoms' spin on one Fe, it has 4 O at 1.95 to 2.02 Å, where Ca had 6 O at 2.35 to 2.45 Å (of which 2 O are now 2.86 Å away), and lies 0.4 Å off the site. At a charge of +2, with four unpaired electrons and 87% of the atoms' spin on one Fe, it has 5 O at 1.90 to 2.13 Å, where Ca had 6 O at 2.35 to 2.45 Å (of which 1 O is now 2.78 Å away). At a charge of +3, with three unpaired electrons and 87% of the atoms' spin on one Fe, it has 5 O at 1.82 to 1.92 Å, where Ca had 6 O at 2.35 to 2.45 Å (of which 1 O is now 2.65 Å away).", "These energies put the crystal 19 meV per atom above its competing phases of other formulas, which is within the functional's error, so it is taken as level with them, which narrows the chemical potentials' range or fixes them.", "At a charge of 0 the defect can capture a hole from the valence-band top, which frees 2.78 eV. The atoms then move, by 2.7 amu^½ Å in mass-weighted distance, and give 1.10 eV to phonons, so the emission peaks at 1.68 eV. Of that relaxation, 0.43 eV is the correction for the cell's size, mostly for the ions' polarisation beyond it. The motion and its forces are only those within the cell. By the forces that set off that motion, the phonons' mean energy is 47 meV, and so the Huang–Rhys factor is 23. That makes the band 0.54 eV wide at half its height in the cold, and 0.63 eV at 300 K. The two states' parabolas cross 0.64 eV up, which is the classical barrier to capture without light. Any error in HSE06's gap passes into these energies. Stiff modes rule the phonons' mean energy, so the Huang–Rhys factor is a lower bound. This isn't the light of a transition within Fe's own d or f shells, which wasn't calculated. The hole is taken from its band's edge, though by this method it first traps itself in this crystal, by 0.29 eV, which would lower the zero-phonon line by as much. In our tests in GaN, this method's emission peaks were 0.15 to 0.9 eV too low.", "Where Fe has a partly filled d or f shell, its levels are less sure, since r²SCAN misplaces such a shell. That near the valence-band top, and at so high a charge, (+3/+2) may not lie in the gap at all, given the error of the correction for the cell's size.", "These numbers aren't settled, and are only for information. With the Fermi level at the valence-band top, the formation energy came out at 11.51 eV at a charge of −2.", "With the Fermi level at the valence-band top, the formation energy is −0.67 eV at a charge of +4. By these runs that charge is never stable, and in a larger cell the defect may not keep it.", "O₂ is taken as no richer than at 1000 K and 1 bar, and all else is at 0 K. With the Fermi level less than 1.42 eV above the valence-band top its energy is below zero, so it would form until it had pushed the Fermi level back.", "The level (+3/+2) lies inside r²SCAN's own valence band, and would leave the gap if it moved with that edge to HSE06's. By this method, the last hole at a charge of +3 is bound hardly more deeply, if at all, than one that traps itself in the perfect crystal, which gains 0.29 eV with its self-interaction avoided. So it may belong or pass to the host, and that charge may not be stable. An electron that might trap itself beside it wasn't sought. Only the nearest neighbours are listed, so longer bonds may be left out. HSE06 often makes so wide a gap too narrow, by a few tenths of an eV or, in the widest, by over 2 eV, so levels may lie further from one edge or both than is given, and one just inside the true gap may be missed. The edges' error also passes into the formation energies of charged states, and of those with a shallow or localised carrier."]}, "run_times": {"this_property": ["Our DFT code, r²SCAN single point, 9 runs: from 9 s (12 atoms, 60 k-points) to 65 s (60 atoms, 1 k-point, spin-polarised, charged cell) on 4 vCPUs, summing to 5.4 min.", "Our DFT code, HSE06 single point with band energies (12 atoms, 36 k-points, bands at 1 k-point): 34 s on 16 vCPUs (AMD EPYC).", "Our DFT code, r²SCAN single point with band energies (12 atoms, 5×5×5 k-mesh, bands at 4 k-points): 13 s on 4 vCPUs (AMD EPYC).", "Our DFT code, r²SCAN DFPT Γ-point phonons, permittivity and Born charges with their ground state (12 atoms, 60 k-points, further k-points of its own for the field's response): 26 s on 16 vCPUs (AMD EPYC).", "pydefect, finite-size charge corrections, 44 runs: 2 to 3 s each on 4 vCPUs, summing to 1.9 min.", "Its runs, timed or not, include those on the perfect crystal, and any on an element, but not those behind its hull of competing phases."]}}